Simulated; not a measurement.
{"formula": "C4H6N2O4S", "space_group": "P-1", "property": "refractive index and optical absorption", "method": {"name": "r²SCAN+rVV10 by independent particles, moved to HSE06's gap, without excitons, local fields, phonons or spin–orbit coupling", "program": "dft", "known_error": "In our tests on three crystals of molecules or rare-gas atoms the refractive index was 6 to 9% too high, partly because their relaxed cells are denser than the measured ones."}, "notes": ["Local fields, which are strong in a molecule or a molecular ion, would lower the index most along its bonds, and can halve the birefringence, though they hardly changed a carbonate's.", "The onsets rest on HSE06's gap, which is too narrow in such crystals, and leave out excitons, which lower a real edge and so take back much of that error, or reverse it. In our two tests, that gap lay 0.3 and 0.4 eV above the measured edge of absorption.", "Coordinates of k are in the reciprocal axes of the conventional cell.", "The remaining notes are on the crystal's structure and ground state.", "In a crystal of molecules, the gap in r²SCAN+rVV10 was typically 35 to 45% narrower than by G₀W₀ in our tests."], "values": {"refractive_index_at_long_wavelengths": 1.71, "electronic_permittivity": 2.92, "refractive_index_at_589_nm": 1.74, "refractive_index_at_589_nm_by_polarisation": {"at 46° from b": 1.55, "at 17° from c": 1.81, "at 37° from a": 1.85}, "birefringence_at_long_wavelengths": 0.266, "birefringence_at_589_nm": 0.296, "abbe_number": 29, "onset_of_direct_absorption_at_1_per_μm_eV": 4.02, "onset_above_band_gap_eV": 0.15, "onset_of_direct_absorption_at_10_per_μm_eV": 4.91, "direct_absorption_at_589_nm_per_μm": 0, "efficiency_of_an_ideal_solar_cell_0.5_μm_thick_by_direct_absorption_percent": 0.0}, "structure": {"cell": {"a": 5.242, "b": 7.399, "c": 16.416, "alpha": 86.34, "beta": 88.01, "gamma": 76.8}, "sites": [["C", "2i", 0.0162, 0.3207, 0.3124], ["C", "2i", 0.0281, 0.765, 0.5267], ["C", "2i", 0.1048, 0.8477, 0.1502], ["C", "2i", 0.1515, 0.8366, 0.067], ["C", "2i", 0.1675, 0.3269, 0.9425], ["C", "2i", 0.1686, 0.3772, 0.3686], ["C", "2i", 0.1846, 0.8229, 0.5811], ["C", "2i", 0.2181, 0.3198, 0.8593], ["H", "2i", 0.0304, 0.3498, 0.2472], ["H", "2i", 0.0451, 0.7977, 0.4618], ["H", "2i", 0.0995, 0.7442, 0.9214], ["H", "2i", 0.1165, 0.2244, 0.7515], ["H", "2i", 0.2111, 0.9156, 0.1893], ["H", "2i", 0.2777, 0.3944, 0.9808], ["H", "2i", 0.2764, 0.8174, 0.7032], ["H", "2i", 0.2987, 0.8997, 0.0368], ["H", "2i", 0.3064, 0.4607, 0.3488], ["H", "2i", 0.3299, 0.9022, 0.5637], ["H", "2i", 0.3661, 0.3798, 0.8277], ["H", "2i", 0.3289, 0.3773, 0.5222], ["O", "2i", 0.1617, 0.7473, 0.862], ["O", "2i", 0.1836, 0.205, 0.6562], ["O", "2i", 0.3745, 0.4126, 0.1281], ["O", "2i", 0.3924, 0.9344, 0.403], ["O", "2i", 0.4246, 0.3987, 0.5724], ["O", "2i", 0.426, 0.7147, 0.2947], ["O", "2i", 0.4774, 0.8441, 0.7712], ["O", "2i", 0.4799, 0.9046, 0.9148], ["N", "2i", 0.017, 0.7496, 0.0214], ["N", "2i", 0.0783, 0.233, 0.8153], ["N", "2i", 0.1471, 0.3329, 0.448], ["N", "2i", 0.1555, 0.7784, 0.6604], ["S", "2i", 0.4531, 0.226, 0.6366], ["S", "2i", 0.4571, 0.771, 0.856]], "relaxed_in": "r²SCAN+rVV10", "starting_structure": "a measured one from the Crystallography Open Database"}, "ground_state": {"method": "r²SCAN+rVV10", "program": "dft", "energy_above_hull_meV_per_atom": 214, "magnetic_order": "none"}, "notes_on_the_results": {"notes": ["Every transition is moved up by 1.25 eV, which makes the least direct gap 3.89 eV, as in HSE06. That is also its band gap, to within 0.02 eV.", "The transition across r²SCAN+rVV10's least direct gap, at the zone-boundary point k = (0.5, 0, 0.5), is weak: its Kane energy 2|p|²/m is 0.03 eV, as a mean over polarisations. That is summed over the 2 transitions within about 0.03 eV of the lowest. The first transition at that point whose mean Kane energy is 1 eV or more lies 1.15 eV higher.", "Some polarisation reaches 1 per μm at 3.94 eV, and at 4.13 eV all of them do, a spread of 0.19 eV. The first polarisation lies at 39° from a and the last at 30° from a, 69° apart.", "Up to 11 eV, the mean ε₂, smoothed by 0.1 eV, has 5 peaks, of which the lowest in energy and the most prominent are 2.5 at 5.3 eV, 1.6 at 5.8 eV, 2.0 at 6.7 eV and 1.1 at 9.0 eV."]}, "run_times": {"this_property": ["HSE06 single point with band energies (68 atoms, 18 k-points, bands at 7 k-points): 51 s on 32 vCPUs (Intel Xeon).", "r²SCAN+rVV10 single point with independent-particle optics (68 atoms, 30 k-points, 280 bands, k·p interpolation between the k-points): 1.9 min on 16 vCPUs (Intel Xeon).", "r²SCAN+rVV10 single point with independent-particle optics (68 atoms, 30 k-points, 1 k-point for the optics, 93 empty bands): 37 s on 16 vCPUs (AMD EPYC).", "Together these used 67 vCPU-minutes."]}}